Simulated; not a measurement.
{"formula": "C3H9SBr", "space_group": "P2_1/m", "property": "refractive index and optical absorption", "method": {"name": "r²SCAN+rVV10 by independent particles, moved to HSE06's gap, without excitons, local fields, phonons or spin–orbit coupling", "program": "dft", "known_error": "In our tests on three crystals of molecules or rare-gas atoms the refractive index was 6 to 9% too high, partly because their relaxed cells are denser than the measured ones."}, "notes": ["The onsets rest on HSE06's gap, which is too narrow in such crystals, and leave out excitons, which lower a real edge and so take back much of that error, or reverse it. In our two tests, that gap lay 0.3 and 0.4 eV above the measured edge of absorption.", "Coordinates of k are in the reciprocal axes of the conventional cell.", "The remaining notes are on the crystal's structure and ground state.", "In a crystal of molecules, the gap in r²SCAN+rVV10 was typically 35 to 45% narrower than by G₀W₀ in our tests."], "caution": "Some of these results are doubtful; see the notes after them.", "values": {"refractive_index_at_long_wavelengths": 1.71, "electronic_permittivity": 2.92, "refractive_index_at_589_nm": 1.74, "refractive_index_at_589_nm_by_polarisation": {"at 36° from c": 1.7, "along b": 1.75, "at 33° from a": 1.76}, "birefringence_at_long_wavelengths": 0.059, "birefringence_at_589_nm": 0.066, "abbe_number": 39, "onset_of_direct_absorption_at_1_per_μm_eV": 5.58, "onset_above_band_gap_eV": 0.11, "onset_of_direct_absorption_at_10_per_μm_eV": 5.78, "direct_absorption_at_589_nm_per_μm": 0, "efficiency_of_an_ideal_solar_cell_0.5_μm_thick_by_direct_absorption_percent": 0.0}, "structure": {"cell": {"a": 5.593, "b": 7.552, "c": 6.85, "beta": 87.28}, "sites": [["C", "2e", 0.2048, 0.25, 0.3694], ["C", "4f", 0.1758, 0.5668, 0.7763], ["H", "2e", 0.0921, 0.25, 0.5037], ["H", "4f", 0.0643, 0.0519, 0.7823], ["H", "4f", 0.3143, 0.1307, 0.3574], ["H", "4f", 0.2572, 0.5874, 0.6301], ["H", "4f", 0.3088, 0.5624, 0.8873], ["S", "2e", 1.0171, 0.25, 0.1648], ["Br", "2e", 0.6499, 0.25, 0.7435]], "relaxed_in": "r²SCAN+rVV10", "starting_structure": "a measured one from the Crystallography Open Database"}, "ground_state": {"method": "r²SCAN+rVV10", "program": "dft", "energy_above_hull_meV_per_atom": 6, "magnetic_order": "none"}, "notes_on_the_results": {"notes": ["Every transition is moved up by 0.90 eV, which makes the least direct gap 5.54 eV, as in HSE06. The band gap in HSE06 is 5.48 eV, and without phonons nothing is absorbed between the two.", "The transition across r²SCAN+rVV10's least direct gap, at the zone-boundary point k = (0, 0, 0.5), is forbidden or nearly so: its Kane energy 2|p|²/m is under 0.01 eV. The first transition at that point whose mean Kane energy is 1 eV or more lies 0.05 eV higher.", "Some polarisation reaches 1 per μm at 5.56 eV, and at 5.75 eV all of them do, a spread of 0.18 eV. The first polarisation lies at 30° from a and the last along b, 90° apart.", "Up to 13 eV, the mean ε₂, smoothed by 0.1 eV, has 7 peaks, of which the lowest in energy and the most prominent are 2.4 at 6.0 eV, 3.3 at 8.7 eV, 3.4 at 10.5 eV and 3.9 at 12.2 eV.", "Spin–orbit coupling, which is left out, narrows the band gap by 0.09 eV, and may move the onsets by as much.", "The remaining notes are on the crystal's structure and ground state.", "Its volume ends 7% smaller than in the measured structure from which it began. The calculation leaves out thermal and zero-point expansion."]}, "run_times": {"this_property": ["HSE06 single point with band energies (28 atoms, 24 k-points, bands at 7 k-points): 13 s on 16 vCPUs (AMD EPYC).", "r²SCAN+rVV10 single point with independent-particle optics (28 atoms, 60 k-points, 104 bands, k·p interpolation between the k-points): 17 s on 16 vCPUs (AMD EPYC).", "r²SCAN+rVV10 single point with independent-particle optics (28 atoms, 60 k-points, 1 k-point for the optics, 47 empty bands): 13 s on 16 vCPUs (AMD EPYC).", "Together these used 11 vCPU-minutes."]}}